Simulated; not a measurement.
{"formula": "Lu2Mo3O12", "space_group": "Pbcn", "property": "point defect", "of": {"defect": "Ce on Lu's site"}, "method": {"name": "r²SCAN supercell at one k-point, searched from several starting structures in PBEsol, corrected for its size, and set against HSE06's band edges", "program": "VASP 6.6.1, with our DFT code for the band edges and the permittivity, and pydefect 0.10.1 for the correction", "known_error": "Levels of a 4f shell weren't checked against measurement, but in r²SCAN Eu's lay 1.1 and 2.9 eV nearer the valence band, in two crystals, than an empirical model of spectra puts them; formation energies were 0.5 eV off for Schottky and Frenkel pairs, nearly all in halides, and a like calculation of neutral oxygen vacancies was 0.8 eV off."}, "notes": ["Charges from +1 to −3 were calculated, in a supercell of 68 atoms whose images lie 9.9 Å apart. There, at one mean-value k-point, away from Γ, VASP relaxed 20 defect structures with PBEsol, and then, with r²SCAN, the best at each charge that the defect held. A relaxation stops, often at its first step in the second functional, once it is predicted to gain under 4 meV more in the first or 8 meV in the second, and that gain is counted. One that runs out of steps may have up to 50 meV left. The size correction (after Kumagai and Oba) uses a static permittivity of 6.7 to 7.3 by axis.", "Where Ce has a partly filled d or f shell, its levels are less sure, since r²SCAN misplaces such a shell. Spin–orbit coupling is left out, though it is strong in the f shell of Ce.", "The remaining notes are on the crystal's structure and ground state.", "In a wide-gap oxide of Ti, V, Nb, Ta, Mo or W, the gap in r²SCAN is typically 0 to 15% below the measured edge of absorption, by our tests."], "caution": "Some of these results are doubtful; see the notes after them.", "structure": {"cell": {"a": 13.753, "b": 9.877, "c": 9.982}, "sites": [["Lu", "8d", 0.1183, 0.2492, 0.0338], ["Mo", "4c", 0, 0.974, 0.25], ["Mo", "8d", 0.1439, 0.3939, 0.383], ["O", "8d", 0.0312, 0.3221, 0.4268], ["O", "8d", 0.0602, 0.1286, 0.8682], ["O", "8d", 0.0858, 0.0778, 0.1684], ["O", "8d", 0.1399, 0.4298, 0.9102], ["O", "8d", 0.1668, 0.3616, 0.2122], ["O", "8d", 0.2364, 0.3216, 0.4826]], "relaxed_in": "r²SCAN", "starting_structure": "a calculated one from the Materials Project"}, "values": {"host_band_gap_eV": 5.49, "stable_charges": [1, 0], "transition_levels": [{"charges": "+1/0", "above_valence_band_eV": 3.17, "below_conduction_band_eV": 2.31}], "formation_energy_with_fermi_level_at_valence_band_top_eV": {"+1": -2.8, "0": 0.37, "-1": 6.12}, "formation_energy_with_fermi_level_in_mid_gap_eV": -0.06, "growth_for_these_energies": {"favours_the_defect": "most", "chemical_potentials_from_elements_at_0_K_eV": {"Ce": -6.5, "Lu": -6.51}, "in_equilibrium_with": ["solid Ce₂Mo₃O₁₂ from the Materials Project"]}, "unpaired_electrons": {"+1": 0, "0": 1}, "capture_of_a_carrier": {"charge_before": 0, "captures": "hole", "zero_phonon_line_eV": 3.18, "relaxation_energy_eV": 1.03, "mean_phonon_energy_meV": 85, "huang_rhys_factor": 12.1, "classical_barrier_to_nonradiative_capture_eV": 1.11, "emission_peak_if_radiative_eV": 2.14, "emission_width_at_300_K_eV": 0.73}}, "ground_state": {"method": "r²SCAN", "program": "our DFT code", "energy_above_hull_meV_per_atom": 0, "magnetic_order": "none"}, "notes_on_the_results": {"notes": ["Aligned by the mean electrostatic potential, HSE06's valence-band top lies 0.72 eV below r²SCAN's, and its conduction-band bottom 0.37 eV above r²SCAN's, whose gap is 4.39 eV with the supercell's settings. Unless it is said below, a deep level stays put while those edges move, so its depth changes by that edge's shift.", "No negative state was found to be stable in the gap (though the crossing (0/−1) lies only 0.26 eV inside the conduction band).", "At a charge of +1, it has 6 O at 2.20 to 2.25 Å, where Lu had 6 O at 2.18 to 2.21 Å. At a charge of 0, with one unpaired electron and 97% of the atoms' spin on one Ce, it has 6 O at 2.32 to 2.38 Å, where Lu had 6 O at 2.18 to 2.21 Å.", "At a charge of 0 the defect can capture a hole from the valence-band top, which frees 3.18 eV. The atoms then move, by 2.7 amu^½ Å in mass-weighted distance, and give 1.03 eV to phonons, so the emission peaks at 2.14 eV. Of that relaxation, 0.32 eV is the correction for the cell's size, mostly for the ions' polarisation beyond it. The motion and its forces are only those within the cell. By the forces that set off that motion, the phonons' mean energy is 85 meV, and so the Huang–Rhys factor is 12. That makes the band 0.70 eV wide at half its height in the cold, and 0.73 eV at 300 K. The two states' parabolas cross 1.1 eV up, which is the classical barrier to capture without light. Any error in HSE06's gap passes into these energies. Stiff modes rule the phonons' mean energy, so the Huang–Rhys factor is a lower bound. This isn't the light of a transition within Ce's own d or f shells, which wasn't calculated. The hole is taken from its band's edge, though by this method it first traps itself in this crystal, by 0.65 eV, which would lower the zero-phonon line by as much. In our tests in GaN, this method's emission peaks were 0.15 to 0.9 eV too low.", "These numbers aren't settled, and are only for information. With the Fermi level at the valence-band top, the formation energy came out at 19.12 eV at a charge of −3.", "O₂ is taken as no richer than at 1000 K and 1 bar, and all else is at 0 K. With the Fermi level less than 2.80 eV above the valence-band top its energy is below zero, so it would form until it had pushed the Fermi level back.", "At a charge of −1, where it isn't stable, the last carriers may be the band's own, which only so small a cell holds near the defect. Only the nearest neighbours are listed, so longer bonds may be left out. In such a compound of Mo, HSE06's gap may be too wide as well as too narrow, and the levels' depths err with it. The edges' error also passes into the formation energies of charged states, and of those with a shallow or localised carrier."]}, "run_times": {"this_property": ["Our DFT code, r²SCAN single point (68 atoms, 8 k-points): 43 s on 4 vCPUs (Intel Xeon 6975P-C).", "Our DFT code, HSE06 single point with band energies (68 atoms, 4 k-points, bands at 4 k-points): 17 min on 32 vCPUs (AMD EPYC).", "Our DFT code, r²SCAN single point with band energies (68 atoms, 3×3×3 k-mesh, bands at 4 k-points): 2.1 min on 4 vCPUs (Intel Xeon Platinum 8259CL).", "Our DFT code, r²SCAN DFPT Γ-point phonons, permittivity and Born charges with their ground state (68 atoms, 8 k-points, further k-points of its own for the field's response): 8.0 min on 16 vCPUs (AMD EPYC).", "pydefect, finite-size charge corrections, 25 runs: 1 to 3 s each on 4 vCPUs, summing to 54 s.", "Its runs, timed or not, include those on the perfect crystal, and any on an element, but not those behind its hull of competing phases."]}}